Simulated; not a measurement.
{"formula": "InGa3O6", "space_group": "P-1", "property": "lattice thermal conductivity", "of": {"temperature_K": 300}, "method": {"name": "the phonons' Boltzmann equation with three-phonon, four-phonon and isotope scattering, and wave-like tunnelling between branches, on forces from r²SCAN", "program": "The DFT code, phono3py 4.13 and FourPhonon 1.3, with our own scripts for the force constants", "known_error": "In our test of r²SCAN near 300 K on 44 crystals that are bonded in three dimensions, it lay typically 13% above single crystals' measured values and 50% above polycrystals', and one in ten was off by a factor of 2."}, "notes": ["The conductivity is the ordered model's. Scattering by disorder is left out, so the disordered alloy's may be several times lower, above all where it mixes unlike masses.", "The conductivity is a mean over directions, for the perfect lattice as it is at 0 K, whether or not that survives to this temperature.", "The force constants were fitted to the forces in 142 randomly displaced supercells, with Born charges found by perturbation theory with r²SCAN.", "The strongest bonds set the cubic forces' share, which says little of a loosely held atom.", "The carriers' medians are weighted by the heat that each mode carries, and that of the free path needn't be the product of the other two. These medians follow whichever modes still carry the heat, so more scattering can raise them.", "Branches are counted from the lowest at each wavevector.", "The phonons' mesh has 343 wavevectors, and a listed mode's share of the heat is that of all its equivalent wavevectors together. The modes nearest Γ also stand for the longer waves that the mesh misses, so their shares, and those of the lowest frequencies, depend on the mesh.", "Tunnelling between branches is in the conductivity, and is left out of the shares of the heat and of the medians. Tunnelling isn't calculated again for any figure in grains, with one isotope or without four-phonon scattering.", "The grains' walls are taken to scatter every phonon.", "Wavevectors q are in the reciprocal axes of the conventional cell.", "The remaining notes are on the crystal's structure and ground state.", "The gap in r²SCAN is typically 20 to 30% too narrow, by our tests."], "values": {"conductivity_W_per_m_K": 12, "conductivity_by_axis_W_per_m_K": {"a": 15, "b": 9.5, "c": 12}, "principal_conductivities_W_per_m_K": [8.9, 11, 15], "isotopically_pure_conductivity_W_per_m_K": 12, "conductivity_in_100_nm_grains_W_per_m_K": 6.4, "lattice_thermal_diffusivity_mm2_per_s": 4.3, "isochoric_heat_capacity_MJ_per_m3_K": 2.73, "heat_carriers": {"median_free_path_nm": 88, "median_speed_km_per_s": 3.2, "median_lifetime_ps": 22, "percent_of_heat_capacity_that_carries_half_the_heat": 0.58}, "frequency_below_which_heat_is_carried_cm-1": {"50%": 63, "90%": 179}, "percent_of_heat_by_frequency_cm-1": {"0 to 25": 4, "25 to 50": 28, "50 to 75": 30, "75 to 100": 13, "100 to 125": 6, "125 to 150": 4, "150 to 175": 5, "175 to 200": 2, "200 to 225": 2, "225 to 250": 1, "over 250": 5}, "percent_of_heat_by_branch": {"1": 26, "2": 30, "3": 19, "4": 3, "5": 2, "6": 2, "7 to 60": 18}, "modes_that_carry_the_most_heat": [{"branch": 2, "at": "q = (0, 1/7, 0)", "equivalent_wavevectors": 2, "frequency_cm-1": 28, "speed_km_per_s": 3.6, "lifetime_ps": 150, "percent_of_heat": 3.2}, {"branch": 3, "at": "q = (0, 0, 1/7)", "equivalent_wavevectors": 2, "frequency_cm-1": 57, "speed_km_per_s": 6.4, "lifetime_ps": 42, "percent_of_heat": 2.9}, {"branch": 3, "at": "q = (1/7, 1/7, 1/7)", "equivalent_wavevectors": 2, "frequency_cm-1": 66, "speed_km_per_s": 6.7, "lifetime_ps": 35, "percent_of_heat": 2.6}, {"branch": 1, "at": "q = (0, 1/7, 0)", "equivalent_wavevectors": 2, "frequency_cm-1": 24, "speed_km_per_s": 3.4, "lifetime_ps": 140, "percent_of_heat": 2.6}, {"branch": 1, "at": "q = (1/7, 0, 0)", "equivalent_wavevectors": 2, "frequency_cm-1": 31, "speed_km_per_s": 3.5, "lifetime_ps": 120, "percent_of_heat": 2.5}, {"branch": 3, "at": "q = (1/7, 0, 0)", "equivalent_wavevectors": 2, "frequency_cm-1": 58, "speed_km_per_s": 6.8, "lifetime_ps": 28, "percent_of_heat": 2.3}, {"branch": 2, "at": "q = (1/7, 0, 0)", "equivalent_wavevectors": 2, "frequency_cm-1": 33, "speed_km_per_s": 4.2, "lifetime_ps": 64, "percent_of_heat": 1.9}, {"branch": 2, "at": "q = (1/7, 0, 1/7)", "equivalent_wavevectors": 2, "frequency_cm-1": 35, "speed_km_per_s": 4.2, "lifetime_ps": 64, "percent_of_heat": 1.9}], "heat_capacity_weighted_anharmonic_linewidth_percent_of_frequency": 1.4, "cubic_forces_at_classical_thermal_displacements_percent_of_harmonic": 15, "four_phonon_percent_of_heat_carrying_phonons_scattering": 4, "tunnelling_percent_of_conductivity": 4}, "structure": {"cell": {"a": 6.289, "b": 6.498, "c": 6.677, "alpha": 72, "beta": 61.95, "gamma": 75.79}, "sites": [["In", "2i", 0.0768, 0.3118, 0.195], ["Ga", "2i", 0.1081, 0.1729, 0.7089], ["Ga", "2i", 0.4052, 0.8117, 0.2941], ["Ga", "2i", 0.4222, 0.6883, 0.8169], ["O", "2i", 0.0628, 0.6664, 0.0614], ["O", "2i", 0.1295, 0.9665, 0.2635], ["O", "2i", 0.2392, 0.3233, 0.4042], ["O", "2i", 0.3013, 0.6778, 0.6035], ["O", "2i", 0.3683, 0.0101, 0.7688], ["O", "2i", 0.4555, 0.3527, 0.9321]], "relaxed_in": "r²SCAN", "starting_structure": "an ordered model of a disordered alloy, made by putting other elements into a structure from the Materials Project or the Crystallography Open Database and relaxing it with the learned potential PET-OMat"}, "ground_state": {"method": "r²SCAN", "program": "dft", "energy_above_hull_meV_per_atom": 12, "magnetic_order": "none"}, "notes_on_the_results": {"notes": ["The direction of the lowest principal value lies 8° from the normal to a and c.", "The conductivity would be 4% higher without four-phonon scattering, and unchanged in the relaxation-time approximation.", "Our own correction for the longest sound waves, which phono3py's mesh samples poorly, gives 17% of the conductivity.", "A separate calculation of its harmonic spectrum, by frozen waves, found no imaginary mode at its own wavevectors."]}, "run_times": {"this_property": ["Drawing of randomly displaced supercells: 4 s on 4 vCPUs (Intel Xeon).", "r²SCAN single point, 118 runs: from 7 s (80 atoms, 4 k-points) to 23 s (100 atoms, 2×2×2 k-mesh) on 16 vCPUs (AMD EPYC), summing to 23 min.", "r²SCAN single point, 28 runs: from 13 s (60 atoms, 4 k-points) to 24 s (100 atoms, 2 k-points) on 4 vCPUs (AMD EPYC), summing to 7.5 min.", "r²SCAN DFPT permittivity and Born charges with their ground state (20 atoms, 80 k-points, 80-point k-mesh for the density and further k-points of its own for the field's response): 96 s on 16 vCPUs (AMD EPYC).", "phono3py and FourPhonon, phonon Boltzmann transport with three-phonon scattering and randomly sampled four-phonon processes, after a fit of force constants to given forces (20 atoms, 343 three-phonon q-points): 15 min on 16 vCPUs (AMD EPYC).", "Together these used 11 vCPU-hours."]}}